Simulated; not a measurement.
{"formula": "GaNbF6", "space_group": "P312", "property": "band gap under pressure", "method": {"name": "r²SCAN, from cells of slightly less and more volume with the shape and atoms relaxed, at 0 K", "program": "dft", "known_error": "In our tests of r²SCAN on nine mostly stiff crystals without moments, the gap's dE/d ln V was on average 1.0 eV from the measured one and its dE/dP 7 meV per GPa, though a soft crystal's error per GPa can be many times that."}, "notes": ["The remaining notes are on the crystal's structure and ground state.", "The gap of a halide in r²SCAN is typically 25 to 35% too narrow, by our tests."], "structure": {"cell": {"a": 5.3, "c": 5.81}, "sites": [["Ga", "1a", 0, 0, 0], ["Nb", "1d", "1/3", "2/3", 0.5], ["F", "6l", 0.0415, 0.3747, 0.3079]], "relaxed_in": "r²SCAN", "starting_structure": "a calculated one from the Alexandria database"}, "values": {"gap_slope_with_pressure_meV_per_GPa": -312, "gap_slope_with_log_volume_eV": 2.86, "least_direct_gap_slope_with_log_volume_eV": 2.45, "hydrostatic_bulk_modulus_GPa": 9.2}, "ground_state": {"method": "r²SCAN", "program": "dft", "energy_above_hull_meV_per_atom": 75, "band_gap_eV": 3.49, "magnetic_order": "none"}, "notes_on_the_results": {"notes": ["With 2% less and more volume (steps of 0.02 in ln V), and the shape and atoms relaxed, the pressure changes by +0.20 and −0.17 GPa, which is a bulk modulus of 9.2 GPa. Each 1% of volume changes a by 0.60% and c by −0.21%.", "The r²SCAN gap changes by −55 meV when squeezed and by +59 meV when stretched, so dE/d ln V is 2.86 eV and dE/dP is −311.5 meV per GPa.", "The least direct gap changes by −46 meV when squeezed and by +52 meV when stretched, so its dE/d ln V is 2.45 eV and its dE/dP is −267.2 meV per GPa."]}, "run_times": {"this_property": ["r²SCAN relaxation in a fixed cell, 5 runs (8 atoms, 7×7×7 k-mesh): from 5 s (1 step) to 12 s (4 steps) on 16 vCPUs (AMD EPYC), summing to 40 s.", "r²SCAN single point with band energies, 3 runs (8 atoms, 81 k-points, bands at 40 k-points): 9 to 11 s each on 4 vCPUs (AMD EPYC), summing to 30 s.", "Together these used 13 vCPU-minutes."]}}